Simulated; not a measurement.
{"formula": "RbH2PO4", "space_group": "I-42d", "property": "relaxed structure and ground state", "method": {"name": "PBE0", "program": "dft", "in_general": "The crystal is relaxed with density functional theory in a plane-wave PAW code, using PBE0, a hybrid functional with a quarter of exact exchange, with spin. DFT starts from a learned potential's guess (PET-MAD or PET-OMat) where that lies near the starting structure, and from the starting structure too where the guess goes far. A few collinear magnetic orders are tried wherever a moment survives, and the relaxation keeps the starting symmetry unless such an order lowers it. All this is at 0 K, for perfectly ordered crystals, without zero-point energy, spin–orbit coupling, a Hubbard U or long-range dispersion forces. Here r²SCAN relaxes each crystal first and searches its magnetic orders. PBE0 then relaxes it again on a coarser k-mesh, and its energy is corrected to the usual mesh by the change that r²SCAN shows between the two. In HSE06, where we tested it, that leaves an error of about 2 meV per atom in an insulator, and up to 20 in a metal. Where both functionals give a crystal no moments and a gap of over 0.15 eV, and r²SCAN shows that the coarser mesh displaces its structure, that is corrected in the same way.", "caveats": ["In the real crystal, the H of each of the shortest hydrogen bonds lies in one of two places at random. Here it lies midway between them."]}, "values": {"volume_Å3_per_atom": 13.33, "density_g_per_cm3": 2.84, "formation_energy_eV_per_atom": -1.899, "band_gap_eV": 7.96, "least_direct_gap_eV": 7.97, "magnetic_order": "none"}, "structure": {"cell": {"a": 7.63, "c": 7.327}, "sites": [["Rb", "4a", 0, 0, 0], ["H", "8d", 0.3684, 0.25, 0.125], ["P", "4b", 0, 0, 0.5], ["O", "16e", 0.0935, 0.6368, 0.8702]], "relaxed_in": "PBE0", "starting_structure": "a calculated one from the Materials Project", "before_relaxation": {"space_group": "I-42d", "cell": {"a": 7.63, "c": 7.481}, "sites": [["Rb", "4a", 0, 0, 0], ["H", "8d", 0.3651, 0.25, 0.125], ["P", "4b", 0, 0, 0.5], ["O", "16e", 0.0918, 0.6406, 0.8681]]}}, "notes_on_the_results": {"notes": ["Relaxed RbH₂PO₄: space group I-42d, 16 atoms in the primitive cell, 13.33 Å³ per atom, 2.84 g/cm³", "Neighbours: Rb has 8 O (4 at 3.02 and 4 at 3.06 Å). H has 2 O at 1.20 Å (176° apart). P has 4 O at 1.54 Å. O has 1 H at 1.20 Å, 1 P at 1.54 Å and 2 Rb at 3.02 and 3.06 Å.", "Formation energy: −1.899 eV per atom, from bcc Rb (space group Im-3m), H₂ molecules, black P (space group Cmce; measured enthalpies start from red P or else from white P, which lies higher) and O₂ molecules.", "Magnetism: no moments.", "r²SCAN had relaxed the crystal to 13.00 Å³ per atom.", "Band gap (PBE0): 7.96 eV, indirect, from a point near k = (0.25, 0.25, 0) to Γ. At their nearest, the two edges' k-points lie 0.29 Å⁻¹ apart. The least direct gap is 7.97 eV, at Γ. On this structure r²SCAN's gap is 6.09 eV, and its least direct gap is 6.11 eV. Here k is in the reciprocal axes of the conventional cell."]}, "run_times": {"this_calculation": ["The learned potential PET-MAD, first guess at the structure, which DFT may not use (16 atoms): 11 s on 4 vCPUs (AMD EPYC).", "r²SCAN single point, 4 runs (16 atoms): from 4 s (3×3×3 k-mesh) to 17 s (192 k-points) on 4 vCPUs, summing to 46 s.", "r²SCAN relaxation (16 atoms, 45 k-points, 5 steps): 31 s on 4 vCPUs (Intel Xeon).", "PBE0 relaxation (16 atoms, 3×3×3 k-mesh, 5 steps): 3.4 min on 16 vCPUs (Intel Xeon).", "r²SCAN single point with band energies, 2 runs (16 atoms, 45 k-points): 9 s (bands at 10 k-points) and 11 s (bands at 36 k-points) on 4 vCPUs.", "PBE0 single point with band energies (16 atoms, 3×3×3 k-mesh, bands at 1 k-point): 13 s on 16 vCPUs (AMD EPYC).", "Together these used 64 vCPU-minutes."]}}